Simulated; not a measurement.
{"formula": "Na2TlGaSe4", "space_group": "I-42m", "property": "relaxed structure and formation energy", "method": {"name": "r²SCAN+rVV10", "program": "dft"}, "notes": ["A learned potential took the relaxation's first steps, and DFT finished it. No distortion of lower symmetry was looked for, except any that an order of spins or orbitals brings, so the crystal may be unstable against one.", "The values with spin–orbit coupling rest on a further run, with no atom moved. All the others leave it out.", "The hull is built from a list of measured and predicted phases of these elements, in the same method. Most of those were relaxed by a learned potential and then loosely by DFT, which in a few left the potential's cell as it was.", "Without spin–orbit coupling, which lowers free atoms of Tl, Pb, Bi and Po, the cohesive energy is too high.", "The formation energy is relative to bcc Na, hcp Tl, α-Ga and trigonal Se.", "Our list of phases has no other structure of this formula, so none was compared.", "The gap in r²SCAN+rVV10 is typically 20 to 30% too narrow, by our tests."], "values": {"formation_energy_eV_per_atom": -0.83, "energy_above_hull_meV_per_atom": 19, "cohesive_energy_eV_per_atom": 3.14, "band_gap_eV": 1.46, "gap_is_direct": false, "least_direct_gap_eV": 1.55, "density_g_per_cm3": 5.47, "volume_Å3_per_atom": 24.13, "magnetic_order": "none", "formation_energy_with_spin_orbit_eV_per_atom": -0.827, "band_gap_with_spin_orbit_eV": 1.45, "least_direct_gap_with_spin_orbit_eV": 1.56, "dimensions_of_bonding": 3, "is_polar": false, "nearest_neighbours_Å": {"Ga–Se": 2.43, "Tl–Se": 2.68, "Na–Se": 3.16}, "neighbours": {"Na": "8 Se (4 at 3.16 and 4 at 3.36 Å) and 2 Na at 3.35 Å", "Tl": "4 Se at 2.68 Å [TlSe₄ tetrahedron, angles 92 to 119°]", "Ga": "4 Se at 2.43 Å [GaSe₄ tetrahedron, angles 105 to 112°]", "Se": "1 Ga at 2.43 Å, 1 Tl at 2.68 Å (Ga–Se–Tl 82°) and 4 Na (2 at 3.16 and 2 at 3.36 Å)"}, "shortest_distances_of_other_pairs_Å": {"Tl–Ga": 3.35, "Na–Tl": 3.8, "Na–Ga": 3.8}, "lowest_mixture_of_other_formulas": [{"formula": "Na4Ga2Se5", "space_group": "P2_1/c", "share_of_atoms": 0.55, "formation_energy_eV_per_atom": -1.1, "structure_is_by_analogy": true}, {"formula": "TlSe", "space_group": "I4/mcm", "share_of_atoms": 0.25, "formation_energy_eV_per_atom": -0.371, "structure_is_from": "the Materials Project"}, {"formula": "NaSe3", "space_group": "C2/c", "share_of_atoms": 0.1, "formation_energy_eV_per_atom": -0.513, "structure_is_by_analogy": true}, {"formula": "NaGaSe2", "space_group": "Cc", "share_of_atoms": 0.1, "formation_energy_eV_per_atom": -1.006, "structure_is_by_analogy": true}], "energy_above_that_mixture_meV_per_atom": 19}, "structure": {"cell": {"a": 7.591, "c": 6.701}, "sites": [["Na", "4c", 0, 0.5, 0], ["Tl", "2a", 0, 0, 0], ["Ga", "2b", 0, 0, 0.5], ["Se", "8i", 0.1795, 0.1795, 0.2786]], "relaxed_in": "r²SCAN+rVV10", "before_relaxation": {"source": "a calculated one from the Alexandria database", "space_group": "I-42m", "cell": {"a": 7.739, "c": 6.795}, "sites": [["Na", "4c", 0, 0.5, 0], ["Tl", "2a", 0, 0, 0], ["Ga", "2b", 0, 0, 0.5], ["Se", "8i", 0.1785, 0.1785, 0.2788]]}}, "notes_on_the_results": {"notes": ["Through its 8 Se, Na shares faces with 2 Na, edges with 4 Na, 2 Tl and 2 Ga, and corners with 8 Na, 4 Tl and 4 Ga. Through its 4 Se, Tl shares edges with 4 Na and 2 Ga, and corners with 8 Na. Through its 4 Se, Ga shares edges with 4 Na and 2 Tl, and corners with 8 Na.", "No moments survive from a start with parallel spins.", "The band gap is indirect, from a point near k = (0.24, 0.24, 0) to the zone-boundary point k = (1, 0, 0). The least direct gap lies at the zone-boundary point k = (1, 0, 0). Here k is in the reciprocal axes of the conventional cell."], "on_the_method": {"known_error": "On compounds with a large volume per atom in our tests, it missed measured formation enthalpies by 0.06 eV per atom and volumes by 1.7% on average. Its competing phases and elements may have used any of our builds. Put on one zero, their energies agreed within 0.13 meV per atom in nine of ten, but about one magnetic run in fifty ended in another state."}}, "run_times": {"relaxation_and_ground_state": ["The learned potential PET-MAD, first guess at the structure, which DFT may not use (8 atoms): 9 s on 4 vCPUs (AMD EPYC).", "r²SCAN+rVV10 single point, 3 runs (8 atoms): from 10 s (32 k-points) to 17 s (45 k-points, spin-polarised) on 4 vCPUs (Intel Xeon), summing to 43 s.", "r²SCAN+rVV10 relaxation (8 atoms, 45 k-points, 5 steps): 23 s on 4 vCPUs (Intel Xeon).", "r²SCAN+rVV10 single point with band energies, 2 runs (8 atoms, 45 k-points): 12 s (bands at 20 k-points) and 17 s (bands at 36 k-points) on 4 vCPUs (Intel Xeon).", "r²SCAN+rVV10+SOC single point with band energies (8 atoms, 32 k-points, bands at 9 k-points): 29 s on 4 vCPUs (Intel Xeon).", "Together these used 8.9 vCPU-minutes."]}}